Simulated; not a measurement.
{"formula": "V2Rh3Ir3", "space_group": "P-6m2", "property": "relaxed structure and formation energy", "method": {"name": "r²SCAN", "program": "dft", "known_error": "On alloys and other crystals with few anions or none in our tests, it missed measured formation enthalpies by 0.05 eV per atom and volumes by 1.5% on average. Its competing phases and elements may have used any of our builds. Put on one zero, their energies agreed within 0.13 meV per atom in nine of ten, but about one magnetic run in fifty ended in another state."}, "notes": ["A learned potential took the relaxation's first steps, and DFT finished it. No distortion of lower symmetry was looked for, except any that an order of spins or orbitals brings, so the crystal may be unstable against one.", "The values with spin–orbit coupling rest on a further run, with no atom moved. All the others leave it out.", "The hull is built from a list of measured and predicted phases of these elements, in the same method. Most of those were relaxed by a learned potential and then loosely by DFT, which in a few left the potential's cell as it was.", "In our tests the cohesive energies of 22 transition metals missed by 0.4 eV per atom on average, and a compound carries its elements' errors in proportion.", "The states at the Fermi level are averaged over about 0.1 eV.", "A label such as V1 counts that element's sites, in the structure's order.", "The formation energy is relative to bcc V, fcc Rh and fcc Ir.", "Our list of phases has no other structure of this formula, so none was compared."], "structure": {"cell": {"a": 5.4, "c": 4.306}, "sites": [["V", "1a", 0, 0, 0], ["V", "1d", "1/3", "2/3", 0.5], ["Rh", "3j", 0.4988, 0.5012, 0], ["Ir", "3k", 0.8335, 0.1665, 0.5]], "relaxed_in": "r²SCAN", "before_relaxation": {"source": "a calculated one from the Open Quantum Materials Database", "space_group": "P-6m2", "cell": {"a": 5.431, "c": 4.333}, "sites": [["V", "1a", 0, 0, 0], ["V", "1d", "1/3", "2/3", 0.5], ["Rh", "3j", 0.4988, 0.5012, 0], ["Ir", "3k", 0.8342, 0.1658, 0.5]]}}, "values": {"formation_energy_eV_per_atom": -0.496, "energy_above_hull_meV_per_atom": 0, "cohesive_energy_eV_per_atom": 6.38, "band_gap_eV": 0.0, "states_at_fermi_level_per_eV_per_atom": 0.44, "unenhanced_sommerfeld_coefficient_mJ_per_K2_per_mol_of_atoms": 1.04, "density_g_per_cm3": 15.07, "volume_Å3_per_atom": 13.59, "magnetic_order": "none", "formation_energy_with_spin_orbit_eV_per_atom": -0.498, "band_gap_with_spin_orbit_eV": 0.0, "states_at_fermi_level_with_spin_orbit_per_eV_per_atom": 0.45, "dimensions_of_bonding": 3, "is_polar": false, "nearest_neighbours_Å": {"V–Rh": 2.65, "V–Ir": 2.66}, "neighbours": {"V1": "6 Ir at 2.66 Å and 6 Rh at 2.70 Å [anticuboctahedron]", "V2": "6 Rh at 2.65 Å and 6 Ir at 2.70 Å [anticuboctahedron]", "Rh": "4 V (2 at 2.65 and 2 at 2.70 Å), 4 Ir at 2.66 Å and 4 Rh (2 at 2.68 and 2 at 2.72 Å) [anticuboctahedron]", "Ir": "4 V (2 at 2.66 and 2 at 2.70 Å), 4 Rh at 2.66 Å and 4 Ir at 2.70 Å [anticuboctahedron]"}, "shortest_distances_of_other_pairs_Å": {"V–V": 3.79}, "lowest_mixture_of_other_formulas": [{"formula": "VIr3", "space_group": "P6_3/mmc", "share_of_atoms": 0.5, "formation_energy_eV_per_atom": -0.554, "structure_is_from": "the Materials Project"}, {"formula": "VRh3", "space_group": "P6_3/mmc", "share_of_atoms": 0.5, "formation_energy_eV_per_atom": -0.424, "structure_is_from": "the Materials Project"}], "energy_above_that_mixture_meV_per_atom": -7}, "notes_on_the_results": {"notes": ["The VIr₃ in the mixture lies 19 meV per atom below a measured form, which is in space group Pm-3m (COD 1538096).", "The VRh₃ in the mixture lies 9 meV per atom below a measured form, which is in space group Pm-3m (COD 1523066).", "No lower state came from starting with parallel or opposed spins."]}, "run_times": {"relaxation_and_ground_state": ["The learned potential PET-OMat, first guess at the structure, which DFT may not use (8 atoms): 7 s on 4 vCPUs (Intel Xeon).", "r²SCAN single point, 8 runs: from 12 s (8 atoms, 392 k-points, light settings) to 76 s (16 atoms, 196 k-points, spin-polarised, light settings) on 4 vCPUs (Intel Xeon), summing to 4.0 min.", "r²SCAN single point, 2 runs (16 atoms, 192 k-points, spin-polarised, light settings): 37 to 39 s each on 16 vCPUs (Intel Xeon).", "r²SCAN relaxation (8 atoms, 441 k-points, 5 steps): 19 s on 4 vCPUs (Intel Xeon).", "r²SCAN single point with band energies (8 atoms, 576 k-points, bands at 166 k-points): 46 s on 4 vCPUs (Intel Xeon).", "r²SCAN single point with density of states (8 atoms, 189 k-points, 1,512-point k-mesh for the density of states): 33 s on 4 vCPUs (Intel Xeon).", "r²SCAN+SOC single point with density of states (8 atoms, 189 k-points, 1,512-point k-mesh for the density of states): 19 s on 16 vCPUs (Intel Xeon).", "Together these used 48 vCPU-minutes."]}}